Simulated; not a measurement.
{"formula": "ZrB12", "space_group": "Fm-3m", "property": "the elastic constants, and the bulk, shear and Young's moduli, in a hybrid", "method": {"name": "small strains in a hybrid, starting from the crystal as relaxed in B3LYP", "program": "dft", "run_in": "B3LYP", "as_run": ["The DFT code strained the relaxed crystal in B3LYP. Its stresses are corrected for a coarse k-mesh by runs of r²SCAN. r²SCAN has next to no gap there, so a second coarse mesh checks that correction. With unscreened exchange a metal's shear constants may be further off."], "in_general": "The crystal is strained slightly along each independent direction, in the hybrid that relaxed it and its own magnetic order. Each cell's atoms are relaxed on a coarse k-mesh, and r²SCAN's change of stress on a fine one corrects for that, except in a magnetic or correlated insulator, or where a strain nearly closes r²SCAN's gap. The moduli are Hill's means at 0 K. The DFT code relaxes the crystal and each strained cell's atoms, and gives the stresses. Our own scripts combine them and fit the constants.", "caveats": ["Those differ slightly, which adds to the error of any difference between the runs, and can by itself fail a check."]}, "caution": "Some of these results are doubtful; see the notes after them.", "structure": {"cell": {"a": 7.404}, "sites": [["Zr", "4a", 0, 0, 0], ["B", "48i", 0.5, 0.1698, 0.1698]], "relaxed_in": "B3LYP", "starting_structure": "a measured one from the Crystallography Open Database"}, "values": {"bulk_modulus_in_GPa": 236, "shear_modulus_in_GPa": 209, "Young's_modulus_in_GPa": 483}, "notes_on_the_results": {"notes": ["The DFT code strained the relaxed crystal in B3LYP. Its stresses are corrected for a coarse k-mesh by runs of r²SCAN. r²SCAN has next to no gap there, so a second coarse mesh checks that correction. With unscreened exchange a metal's shear constants may be further off.", "Elastic constants in GPa (atoms relaxed under strains of about 2%): C₁₁ = 436, C₁₂ = 135, C₄₄ = 260.", "A polycrystal, by Hill's mean: bulk modulus 236 GPa, shear modulus 209 GPa, Young's modulus 483 GPa, Poisson's ratio 0.16.", "With 216 k-points on the coarse mesh in place of 125, the bulk and shear moduli are 235 and 214 GPa, and single strains' stiffnesses move by up to 8%.", "Held at B3LYP's lattice and not its own, and with its atoms relaxed, r²SCAN gives a bulk modulus of 235 GPa and a shear modulus of 215 GPa."], "on_the_method": {"caveats": ["With 216 k-points on the coarse mesh in place of 125, the bulk and shear moduli are 235 and 214 GPa, and single strains' stiffnesses move by up to 8%."]}}, "run_times": {"this_calculation": ["r²SCAN relaxation in a fixed cell for the elastic constants, 3 runs (13 atoms, 11×11×11 k-mesh): from 3 s (3 steps) to 25 s (4 steps) on 16 vCPUs, summing to 48 s.", "B3LYP relaxation in a fixed cell for the elastic constants, 2 runs (13 atoms, 5×5×5 k-mesh, 4 steps): 39 s to 2.1 min each on 16 vCPUs (AMD EPYC).", "r²SCAN single point for the elastic constants, 4 runs (13 atoms): from 5 s (5×5×5 k-mesh) to 5 s (6×6×6 k-mesh) on 4 vCPUs (AMD EPYC), summing to 20 s.", "r²SCAN single point for the elastic constants, 2 runs (13 atoms, 11×11×11 k-mesh): 6 to 8 s each on 16 vCPUs (AMD EPYC).", "B3LYP single point for the elastic constants, 2 runs (13 atoms, 6×6×6 k-mesh): 22 to 71 s each on 16 vCPUs (AMD EPYC).", "Together these used 86 vCPU-minutes."]}}